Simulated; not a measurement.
{"material": "CuGa₂ on 3C-SiC(110)", "family": "contacts to silicon carbide", "design": {"semiconductor": "3C-SiC", "face": "(110)", "contact": "CuGa2"}, "name": "CuGa₂ on 3C-SiC(110)", "semiconductor": "3C-SiC", "semiconductor_face": "(110)", "contact": "CuGa2", "contact_structure": "relaxed from COD 1524302", "contact_space_group": "P4/mmm", "spin": "none, so any magnetic order is left out", "terminating_element": null, "segregated_element": null, "method": "Periodic cells of alternating semiconductor and contact, each with two interfaces and its own orientation of the contact, which takes the strain. The learned potential PET-MAD chose each cell's endings and arrangement. Our DFT code then relaxed all but the semiconductor's middle in r²SCAN (PAW, 480 eV). A barrier joins r²SCAN's Fermi level to the bulk's HSE06 band edges through the electrostatic potential in that middle, with spin–orbit coupling in the valence edge. It and the interface energy are means of the cell's two interfaces. The interface energy is against the bulk semiconductor and the strained contact, whose strain energy is the learned potential's, at the chemical potentials given, which are in the middle of any range that is left free, and against the pure element for any added atoms. That with no reservoir has each cell at the potentials that favour it least, of those that the two crystals allow. A relaxation has settled once its forces are under 0.12 eV/Å and the next step promises under 0.03 eV, or once they are under 0.35 eV/Å and two steps have gained under 0.03 eV.", "check_against_measurements": {"summary": "This method failed its comparison with measurements on such contacts. Against 8 published barriers of cleanly laid or reacted contacts on bare 6H-SiC, it was 0.39 eV off (root mean square), and 0.18 eV too high on average. Seven more, on oxygen-covered 3C-SiC, were 0.71 eV too low. Over all 15, the difference between two contacts was 0.51 eV off, which is worse than the 0.41 eV of predicting none, and had the right sign in only 12 of 23 pairs that differ by 0.2 eV or more. Most compounds, and interface energies, are unchecked. The calculated gaps are 0.11 to 0.14 eV under the measured ones in Hara's thesis (Kyoto University). So these values are this method's, and aren't known to be a real contact's.", "properties": {}}, "notes": ["with one cell, the barrier is that of the arrangement found, and another search could give a different one", "every interface is clean and at 0 K; the search lets the outer 3 to 4 Å of each crystal mix, which for a reactive metal can take up most or all of the contact, as that may be only 11 Å thick", "the search is short and can miss the lowest arrangement, and the barriers have no image lowering or band bending", "the k-mesh is shifted to leave out the zone's centre, so states at a band's very edge aren't sampled; a negative barrier means that the Fermi level lies in the band, and its size is rough", "VASP supplied the band edges' small steps from the k-mesh to the true extrema, and the spin–orbit shift"], "electron_barrier_eV": 0.74, "hole_barrier_eV": 1.48, "hse06_band_gap_eV": 2.22, "interface_energy_J_per_m2": 2.09, "interface_energy_with_no_reservoir_J_per_m2": 2.14, "values_are": "means over the cells", "cells_without_a_result": 0, "barrier_standard_error_eV": 0.27, "barrier_standard_error_is": "from the 0.27 eV by which such a contact's cells usually scatter", "chemical_potentials_against_the_elements_eV": {"Si": -0.36, "C": -0.36, "Cu": -0.12, "Ga": -0.06}, "cells": [{"contact_face": "(101)", "contact_strains_percent": [3.1, -3.8], "area_angstrom2": 53.6, "formula": "C56Cu12Ga30Si56", "electron_barrier_eV": 0.74, "hole_barrier_eV": 1.48, "interface_energy_J_per_m2": 2.09, "k_mesh": [4, 4, 1], "largest_force_eV_per_angstrom": 0.072, "relaxation_settled": true, "thickest_mixed_layer_angstrom": 0.0, "contact_atoms": 42, "contact_atoms_over_3.6_angstrom_from_the_semiconductors": 28, "structure_from_the_learned_potential": {"lattice_angstrom": [[6.157, 0.0, 0.0], [0.0, 8.707, 0.0], [0.39, 0.554, 34.382]], "species": ["Ga", "Ga", "Cu", "Cu", "Ga", "Cu", "Ga", "Ga", "Ga", "Ga", "Ga", "Ga", "C", "C", "Si", "Si", "Si", "C", "C", "Si", "Si", "Si", "C", "C", "C", "Si", "Si", "C", "C", "C", "Si", "Si", "Si", "C", "C", "Si", "Si", "C", "Si", "C", "Si", "C", "Si", "C", "Si", "C", "Si", "C", "Si", "C", "Si", "C", "Si", "C", "Si", "C", "Si", "C", "Si", "C", "Si", "C", "Si", "C", "Si", "C", "Si", "C", "Si", "C", "Si", "C", "Si", "C", "Si", "C", "Si", "C", "Si", "C", "Si", "C", "Si", "C", "Si", "C", "Si", "C", "Si", "C", "Si", "C", "Si", "C", "Si", "C", "Si", "C", "Si", "C", "Si", "Si", "C", "C", "Si", "Si", "C", "C", "C", "C", "Si", "Si", "C", "Si", "C", "Si", "C", "Si", "Si", "C", "Si", "C", "Si", "C", "Ga", "Ga", "Ga", "Ga", "Ga", "Ga", "Cu", "Cu", "Cu", "Ga", "Ga", "Ga", "Ga", "Ga", "Ga", "Cu", "Cu", "Cu", "Ga", "Ga", "Ga", "Ga", "Ga", "Ga", "Cu", "Cu", "Cu", "Ga", "Ga", "Ga"], "cartesian_positions_angstrom": [[1.24, 8.347, -14.194], [1.957, 3.837, -13.988], [0.176, 5.836, -13.812], [3.02, 1.499, -13.482], [5.666, 1.557, -13.53], [-0.018, 3.777, -12.404], [3.27, 8.03, -12.34], [5.916, 7.832, -12.215], [4.434, 5.678, -12.094], [1.752, 5.906, -11.943], [4.329, 2.447, -11.465], [1.724, 2.374, -11.533], [4.604, 5.383, -10.018], [1.561, 5.367, -9.995], [-0.001, 4.355, -10.0], [6.153, 0.093, -10.005], [3.076, 0.082, -9.99], [1.538, 1.123, -9.968], [4.609, 1.134, -9.95], [3.092, 4.296, -9.927], [4.614, 6.536, -8.539], [1.543, 6.532, -8.521], [6.158, 7.62, -8.52], [3.076, 7.62, -8.515], [0.0, 3.257, -8.466], [1.535, 2.176, -8.434], [4.621, 2.176, -8.42], [3.078, 3.238, -8.401], [4.618, 5.461, -6.956], [1.538, 5.46, -6.947], [6.157, -0.017, -6.935], [3.078, -0.009, -6.935], [-0.001, 4.371, -6.936], [1.535, 1.073, -6.917], [4.622, 1.071, -6.91], [3.078, 4.373, -6.912], [4.618, 6.53, -5.397], [3.079, 3.268, -5.383], [4.618, 2.176, -5.384], [3.078, 7.616, -5.393], [1.538, 6.53, -5.394], [6.157, 3.271, -5.397], [1.539, 2.177, -5.387], [6.157, 7.614, -5.391], [0.0, 0.0, -3.848], [4.618, 5.442, -3.848], [0.0, 4.354, -3.848], [4.618, 1.088, -3.848], [3.079, 0.0, -3.848], [1.539, 5.442, -3.848], [3.079, 4.354, -3.848], [1.539, 1.088, -3.848], [1.539, 2.177, -2.309], [0.0, 7.619, -2.309], [1.539, 6.531, -2.309], [0.0, 3.265, -2.309], [4.618, 2.177, -2.309], [3.079, 7.619, -2.309], [4.618, 6.531, -2.309], [3.079, 3.265, -2.309], [3.079, 4.354, -0.77], [1.539, 1.088, -0.77], [3.079, 0.0, -0.77], [1.539, 5.442, -0.77], [6.157, 4.354, -0.77], [4.618, 1.088, -0.77], [6.157, 0.0, -0.77], [4.618, 5.442, -0.77], [4.618, 6.531, 0.77], [3.079, 3.265, 0.77], [4.618, 2.177, 0.77], [3.079, 7.619, 0.77], [1.539, 6.531, 0.77], [0.0, 3.265, 0.77], [1.539, 2.177, 0.77], [0.0, 7.619, 0.77], [0.0, 0.0, 2.309], [4.618, 5.442, 2.309], [0.0, 4.354, 2.309], [4.618, 1.088, 2.309], [3.079, 0.0, 2.309], [1.539, 5.442, 2.309], [3.079, 4.354, 2.309], [1.539, 1.088, 2.309], [1.539, 2.177, 3.848], [0.0, 7.619, 3.848], [1.539, 6.531, 3.848], [0.0, 3.265, 3.848], [4.618, 2.177, 3.848], [3.079, 7.619, 3.848], [4.618, 6.531, 3.848], [3.079, 3.265, 3.848], [3.079, 4.353, 5.401], [1.539, 1.093, 5.388], [3.079, -0.002, 5.385], [1.54, 5.436, 5.39], [-0.0, 4.357, 5.392], [4.618, 1.091, 5.384], [0.0, -0.005, 5.389], [4.616, 5.439, 5.397], [4.623, 2.2, 6.914], [1.538, 2.202, 6.921], [3.074, 7.599, 6.91], [0.0, 7.586, 6.916], [1.543, 6.506, 6.939], [4.611, 6.512, 6.951], [6.157, 3.294, 6.942], [3.082, 3.287, 6.962], [4.626, 1.063, 8.396], [1.531, 1.079, 8.415], [3.077, 0.012, 8.411], [0.006, -0.01, 8.42], [1.547, 5.439, 8.529], [6.151, 4.365, 8.521], [4.612, 5.448, 8.56], [3.079, 4.335, 8.571], [3.097, 7.697, 9.948], [4.611, 2.088, 9.954], [1.487, 2.117, 9.98], [0.029, 7.669, 9.982], [1.564, 6.632, 10.005], [6.122, 3.21, 9.987], [4.637, 6.658, 10.04], [3.059, 3.129, 10.054], [0.21, 0.421, 11.403], [3.389, 0.27, 11.515], [5.956, 3.965, 11.833], [3.236, 3.592, 12.048], [1.791, 5.709, 12.232], [4.42, 6.037, 12.465], [2.885, 1.572, 13.522], [2.714, 7.633, 13.501], [1.341, 3.662, 13.706], [5.332, 2.283, 13.746], [0.614, 0.134, 13.908], [0.2, 6.057, 14.203], [3.478, 0.186, 15.427], [3.368, 3.384, 15.26], [3.496, 6.009, 15.22], [1.372, 1.926, 15.627], [1.396, 4.766, 16.06], [1.454, 7.386, 15.965], [5.694, 0.32, 16.443], [5.58, 3.266, 16.49], [5.492, 6.103, 16.75], [2.266, 0.405, 17.661], [2.218, 3.129, 17.783], [2.249, 6.188, 18.129], [0.214, 1.724, 18.415], [0.348, 4.579, 18.658], [0.214, 7.71, 18.475], [4.323, 0.261, 19.233], [4.408, 3.276, 18.971], [4.523, 6.065, 19.331]]}, "structure_relaxed_in_r2scan": {"lattice_angstrom": [[6.157, 0.0, 0.0], [0.0, 8.707, 0.0], [0.295, 0.58, 34.452]], "species": ["Ga", "Ga", "Cu", "Cu", "Ga", "Cu", "Ga", "Ga", "Ga", "Ga", "Ga", "Ga", "C", "C", "Si", "Si", "Si", "C", "C", "Si", "Si", "Si", "C", "C", "C", "Si", "Si", "C", "C", "C", "Si", "Si", "Si", "C", "C", "Si", "Si", "C", "Si", "C", "Si", "C", "Si", "C", "Si", "C", "Si", "C", "Si", "C", "Si", "C", "Si", "C", "Si", "C", "Si", "C", "Si", "C", "Si", "C", "Si", "C", "Si", "C", "Si", "C", "Si", "C", "Si", "C", "Si", "C", "Si", "C", "Si", "C", "Si", "C", "Si", "C", "Si", "C", "Si", "C", "Si", "C", "Si", "C", "Si", "C", "Si", "C", "Si", "C", "Si", "C", "Si", "C", "Si", "Si", "C", "C", "Si", "Si", "C", "C", "C", "C", "Si", "Si", "C", "Si", "C", "Si", "C", "Si", "Si", "C", "Si", "C", "Si", "C", "Ga", "Ga", "Ga", "Ga", "Ga", "Ga", "Cu", "Cu", "Cu", "Ga", "Ga", "Ga", "Ga", "Ga", "Ga", "Cu", "Cu", "Cu", "Ga", "Ga", "Ga", "Ga", "Ga", "Ga", "Cu", "Cu", "Cu", "Ga", "Ga", "Ga"], "cartesian_positions_angstrom": [[1.251, 8.338, -14.217], [1.958, 3.824, -13.958], [0.196, 5.809, -13.833], [3.08, 1.441, -13.448], [5.675, 1.524, -13.514], [-0.002, 3.751, -12.398], [3.22, 7.982, -12.317], [5.916, 7.823, -12.234], [4.465, 5.665, -12.072], [1.736, 5.93, -11.925], [4.323, 2.462, -11.483], [1.745, 2.353, -11.565], [4.601, 5.386, -10.008], [1.554, 5.372, -9.994], [-0.004, 4.351, -10.013], [6.145, 0.102, -10.01], [3.077, 0.082, -9.986], [1.538, 1.126, -9.977], [4.606, 1.146, -9.958], [3.088, 4.302, -9.926], [4.611, 6.541, -8.53], [1.54, 6.537, -8.52], [6.154, 7.627, -8.52], [3.074, 7.624, -8.499], [-0.003, 3.259, -8.466], [1.53, 2.176, -8.435], [4.618, 2.18, -8.421], [3.072, 3.238, -8.4], [4.615, 5.461, -6.952], [1.536, 5.462, -6.946], [6.155, -0.013, -6.936], [3.076, -0.006, -6.931], [-0.002, 4.373, -6.94], [1.533, 1.076, -6.916], [4.619, 1.075, -6.909], [3.075, 4.371, -6.913], [4.618, 6.53, -5.396], [3.077, 3.269, -5.382], [4.618, 2.177, -5.383], [3.077, 7.616, -5.39], [1.537, 6.531, -5.393], [6.156, 3.272, -5.397], [1.537, 2.177, -5.386], [6.156, 7.616, -5.391], [0.0, 0.0, -3.848], [4.618, 5.442, -3.848], [0.0, 4.354, -3.848], [4.618, 1.088, -3.848], [3.079, 0.0, -3.848], [1.539, 5.442, -3.848], [3.079, 4.354, -3.848], [1.539, 1.088, -3.848], [1.539, 2.177, -2.309], [0.0, 7.619, -2.309], [1.539, 6.531, -2.309], [0.0, 3.265, -2.309], [4.618, 2.177, -2.309], [3.079, 7.619, -2.309], [4.618, 6.531, -2.309], [3.079, 3.265, -2.309], [3.079, 4.354, -0.77], [1.539, 1.088, -0.77], [3.079, 0.0, -0.77], [1.539, 5.442, -0.77], [6.157, 4.354, -0.77], [4.618, 1.088, -0.77], [6.157, 0.0, -0.77], [4.618, 5.442, -0.77], [4.618, 6.531, 0.77], [3.079, 3.265, 0.77], [4.618, 2.177, 0.77], [3.079, 7.619, 0.77], [1.539, 6.531, 0.77], [0.0, 3.265, 0.77], [1.539, 2.177, 0.77], [0.0, 7.619, 0.77], [0.0, 0.0, 2.309], [4.618, 5.442, 2.309], [0.0, 4.354, 2.309], [4.618, 1.088, 2.309], [3.079, 0.0, 2.309], [1.539, 5.442, 2.309], [3.079, 4.354, 2.309], [1.539, 1.088, 2.309], [1.539, 2.177, 3.848], [0.0, 7.619, 3.848], [1.539, 6.531, 3.848], [0.0, 3.265, 3.848], [4.618, 2.177, 3.848], [3.079, 7.619, 3.848], [4.618, 6.531, 3.848], [3.079, 3.265, 3.848], [3.081, 4.354, 5.399], [1.54, 1.094, 5.385], [3.079, -0.001, 5.379], [1.543, 5.437, 5.39], [0.002, 4.358, 5.39], [4.62, 1.092, 5.382], [0.002, -0.005, 5.384], [4.618, 5.44, 5.398], [4.626, 2.2, 6.91], [1.542, 2.203, 6.916], [3.078, 7.602, 6.903], [0.005, 7.587, 6.91], [1.548, 6.507, 6.938], [4.613, 6.515, 6.951], [6.16, 3.295, 6.94], [3.086, 3.288, 6.959], [4.635, 1.063, 8.388], [1.538, 1.083, 8.402], [3.082, 0.016, 8.396], [0.017, -0.008, 8.408], [1.553, 5.442, 8.529], [6.156, 4.369, 8.516], [4.615, 5.454, 8.559], [3.084, 4.334, 8.566], [3.101, 7.713, 9.942], [4.63, 2.091, 9.935], [1.499, 2.109, 9.98], [0.034, 7.686, 9.979], [1.565, 6.644, 10.009], [6.136, 3.212, 9.988], [4.645, 6.674, 10.048], [3.078, 3.122, 10.058], [0.168, 0.437, 11.394], [3.279, 0.289, 11.509], [5.979, 4.016, 11.81], [3.216, 3.595, 12.048], [1.808, 5.734, 12.236], [4.425, 5.982, 12.458], [2.94, 1.582, 13.528], [2.793, 7.627, 13.524], [1.335, 3.614, 13.705], [5.358, 2.238, 13.605], [0.698, 0.126, 13.892], [0.249, 6.061, 14.196], [3.482, 0.234, 15.458], [3.387, 3.357, 15.26], [3.523, 5.992, 15.225], [1.374, 1.918, 15.601], [1.382, 4.75, 16.033], [1.468, 7.377, 15.975], [5.71, 0.311, 16.478], [5.565, 3.248, 16.545], [5.5, 6.066, 16.785], [2.236, 0.43, 17.677], [2.166, 3.139, 17.796], [2.214, 6.12, 18.14], [0.17, 1.703, 18.484], [0.286, 4.539, 18.773], [0.208, 7.683, 18.499], [4.269, 0.244, 19.244], [4.338, 3.284, 19.087], [4.456, 6.074, 19.425]]}}], "notes_on_the_results": {"notes": ["the search could add or remove atoms at the chemical potentials given, as if from a reservoir, and the interface energy includes what that gained; had the two crystals been their only source, with pure elements left over, the same cells would give 2.14 J/m², or less if those elements reacted in turn"]}, "run_times": ["structure search with the learned potential PET-MAD (154 atoms): 619 s on 16 vCPUs (Intel Xeon).", "r²SCAN relaxation in our DFT code (154 atoms): 157 s on 16 vCPUs (Intel Xeon).", "r²SCAN single point in our DFT code (154 atoms): 428 s on 16 vCPUs (AMD EPYC)."]}